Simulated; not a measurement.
{"material": "Na(110) on NbB(010) (CrB structure)", "family": "metal films on borides", "design": {"metal": "Na(110)", "substrate": "NbB(010)"}, "interface": "Na(110) on NbB(010) (CrB structure)", "metal_structure": "bcc", "model": "A clean film on a clean face, at 0 K. It is strained to a common cell with at least six of its atoms to a layer, and never to a smaller one or a multiple of that, even where the two lattices match, so it usually meets the face at many different sites. The work of adhesion is the work to part them, or twice the metal's surface energy if that is less. The contact angle follows from it by the Young–Dupré equation.", "method": "r²SCAN+rVV10 with PAW at 450 eV, in the DFT code. The learned potential PET-MAD searched for the face's reconstruction and the film's placing, and DFT relaxed the lowest that it found, with the ceramic's lower half held and the film's outer layers rigid. There is no dipole correction. Each material's crystal and surface energy, and an insulator's band edges, were calculated once beforehand, and aren't among this design's timed runs.", "check_against_measurements": {"summary": "The work of adhesion was compared with published wetting, mostly read at second hand (Samsonov 1973, Passerone 2006 and 2007, and others). Nearly all is of liquid drops, whose works were divided by 0.78, the median ratio of the liquids' measured tensions to the calculated surface energies. On 18 pairs, changes were 1.21 J/m² off, against 1.36 for predicting none. All 18 were calculated to wet fully, though 13 were measured at over 90°, perhaps on oxidised faces. Each value is then twice the metal's surface energy, whatever the substrate. With one disputed pair, Cu on TiB₂, the method is no better than predicting no change. The height is unchecked. Those pairs are all on TiB₂, ZrB₂ and HfB₂, so the other borides are unchecked, as are films of Sb, Bi and compounds.", "properties": {"work of adhesion": {"bar": "missed, with an error in a change of 1.21 J/m² where at most 0.45 was allowed, and 55% of signs right where 80% were needed", "least_change_taken_as_resolved": "1.3 J/m²"}}}, "caution": "Some of these results are doubtful; see the notes after them.", "work_of_adhesion_J_per_m2": 0.53, "work_to_part_J_per_m2": 1.19, "work_to_part_before_sides_relax_J_per_m2": 1.26, "work_to_part_by_PET_MAD_J_per_m2": 0.99, "given_back_as_sides_relax_J_per_m2": {"film": 0.06, "ceramic": 0.01}, "contact_angle_degrees": 0, "metal_surface_energy_J_per_m2": 0.26, "ceramic_surface_energy_mean_of_both_faces_J_per_m2": 3.72, "first_layer_above_highest_ceramic_atom_angstrom": 2.72, "first_layer_to_nearest_ceramic_atom": {"Na–Nb": {"least_angstrom": 3.32, "mean_angstrom": 3.39, "film_atoms": 10, "film_atoms_near_the_least": 10, "near_means_within_angstrom": 0.35}, "Na–B": {"least_angstrom": 3.46, "mean_angstrom": 3.56, "film_atoms": 10, "film_atoms_near_the_least": 10, "near_means_within_angstrom": 0.35}}, "in_the_top_angstrom_of_a_cell_of_the_bare_face": "1 Nb and 1 B", "area_angstrom2": 125.0, "film_principal_strains": [0.0084, -0.0107], "angle_as_laid_between_film_shortest_in_plane_bond_and_face_shortest_repeat_degrees": 46.2, "k_mesh": [4, 2, 1], "crystals": ["NbB is indexed in Cmcm, with a = 3.293 Å, b = 8.729 Å, c = 3.163 Å, as DFT relaxed it. It started from the Crystallography Open Database's entry 1511254, which PET-MAD relaxed first."], "structure_relaxed_by_PET_MAD": {"cell_angstrom": [[-6.586, 3.163, 0.0], [-6.586, -15.815, 0.0], [0.0, 0.0, 29.587]], "elements": ["Nb", "Nb", "Nb", "Nb", "Nb", "Nb", "Nb", "Nb", "Nb", "Nb", "Nb", "Nb", "B", "B", "B", "B", "B", "B", "B", "B", "B", "B", "B", "B", "B", "B", "B", "B", "B", "B", "B", "B", "B", "B", "B", "B", "Nb", "Nb", "Nb", "Nb", "Nb", "Nb", "Nb", "Nb", "Nb", "Nb", "Nb", "Nb", "Nb", "Nb", "Nb", "Nb", "Nb", "Nb", "Nb", "Nb", "Nb", "Nb", "Nb", "Nb", "B", "B", "B", "B", "B", "B", "B", "B", "B", "B", "B", "B", "B", "B", "B", "B", "B", "B", "B", "B", "B", "B", "B", "B", "Nb", "Nb", "Nb", "Nb", "Nb", "Nb", "Nb", "Nb", "Nb", "Nb", "Nb", "Nb", "Na", "Na", "Na", "Na", "Na", "Na", "Na", "Na", "Na", "Na", "Na", "Na", "Na", "Na", "Na", "Na", "Na", "Na", "Na", "Na", "Na", "Na", "Na", "Na", "Na", "Na", "Na", "Na", "Na", "Na", "Na", "Na", "Na", "Na", "Na", "Na", "Na", "Na", "Na", "Na"], "positions_angstrom": [[-6.586, -10.28, 5.5], [-9.879, -10.28, 5.5], [-6.586, -7.118, 5.5], [-9.879, -7.118, 5.5], [-3.293, -3.955, 5.5], [-6.586, -3.955, 5.5], [-3.293, -7.118, 5.5], [-3.293, -0.792, 5.5], [-6.586, -0.792, 5.5], [-6.586, -13.444, 5.5], [-9.879, -13.444, 5.5], [-6.586, 2.371, 5.5], [-8.233, -11.861, 6.255], [-11.526, -11.861, 6.255], [-8.233, -8.698, 6.255], [-4.94, -11.861, 6.255], [-4.94, -5.536, 6.255], [-8.233, -5.536, 6.255], [-4.94, -8.698, 6.255], [-4.94, -2.373, 6.255], [-8.233, -2.373, 6.255], [-1.647, 0.79, 6.255], [-4.94, 0.79, 6.255], [-1.647, -2.373, 6.255], [-8.232, -10.28, 7.205], [-11.526, -10.28, 7.205], [-8.232, -7.117, 7.205], [-4.939, -10.28, 7.205], [-4.939, -3.954, 7.205], [-8.232, -3.954, 7.205], [-4.939, -7.117, 7.205], [-4.939, -0.791, 7.205], [-8.232, -0.791, 7.205], [-8.232, -13.443, 7.205], [-4.939, 2.372, 7.205], [-1.646, -0.791, 7.205], [-6.586, -11.861, 7.985], [-9.879, -11.861, 7.985], [-6.586, -8.698, 7.985], [-9.879, -8.698, 7.985], [-3.293, -5.535, 7.985], [-6.586, -5.535, 7.985], [-9.879, -5.535, 7.985], [-3.293, -2.372, 7.985], [-6.586, -2.372, 7.985], [-6.586, -15.024, 7.985], [-3.293, 0.791, 7.985], [-6.586, 0.791, 7.985], [-8.231, -10.278, 9.832], [-11.524, -10.274, 9.83], [-8.23, -7.117, 9.826], [-4.939, -10.282, 9.829], [-4.94, -3.95, 9.826], [-8.23, -3.95, 9.826], [-4.939, -7.116, 9.824], [-4.937, -0.791, 9.826], [-1.646, -3.953, 9.824], [-8.233, -13.439, 9.826], [-4.938, 2.375, 9.823], [-1.649, -0.791, 9.826], [-6.587, -11.862, 10.612], [-9.876, -11.859, 10.604], [-6.584, -8.699, 10.606], [-9.874, -8.695, 10.612], [-3.293, -5.535, 10.604], [-6.583, -5.534, 10.596], [-9.874, -5.534, 10.605], [-3.296, -2.374, 10.608], [-6.58, -2.369, 10.605], [-6.587, -15.024, 10.604], [-3.293, 0.791, 10.596], [-6.582, 0.793, 10.602], [-6.59, -10.286, 11.595], [-9.871, -10.273, 11.595], [-6.581, -7.12, 11.587], [-9.872, -7.114, 11.588], [-3.299, -3.958, 11.586], [-6.583, -3.947, 11.588], [-3.29, -7.117, 11.585], [-3.293, -0.799, 11.591], [-6.578, -0.788, 11.581], [-6.59, -13.446, 11.59], [-9.88, -13.44, 11.587], [-6.586, 2.372, 11.584], [-8.238, -11.873, 12.353], [-11.521, -11.849, 12.335], [-8.22, -8.685, 12.354], [-11.522, -8.699, 12.349], [-4.947, -5.537, 12.336], [-8.214, -5.53, 12.337], [-4.935, -8.71, 12.34], [-4.938, -2.372, 12.355], [-8.227, -2.357, 12.333], [-1.659, 0.786, 12.334], [-4.927, 0.794, 12.336], [-1.643, -2.389, 12.335], [-13.13, -7.461, 14.961], [-16.463, -6.74, 14.962], [-13.25, -10.965, 15.013], [-10.12, -13.317, 14.954], [-16.313, -13.609, 14.943], [-13.163, -15.859, 15.061], [-16.465, -17.254, 15.028], [-19.92, -16.373, 14.981], [-19.503, -19.865, 14.955], [-16.359, -22.184, 15.069], [-11.887, -6.575, 18.213], [-8.564, -8.195, 18.097], [-14.671, -9.053, 18.073], [-11.354, -10.608, 18.167], [-17.267, -11.666, 18.179], [-13.92, -13.195, 17.999], [-16.658, -15.622, 18.171], [-13.389, -17.334, 18.218], [-19.265, -18.19, 18.175], [-16.007, -19.792, 17.993], [-11.702, -8.592, 21.111], [-14.995, -7.01, 21.111], [-14.336, -11.122, 21.111], [-11.043, -12.703, 21.111], [-16.971, -13.652, 21.111], [-13.678, -15.234, 21.111], [-16.312, -17.764, 21.111], [-19.605, -16.183, 21.111], [-18.947, -20.294, 21.111], [-15.654, -21.876, 21.111], [-12.031, -6.536, 24.087], [-8.738, -8.117, 24.087], [-14.666, -9.066, 24.087], [-11.373, -10.648, 24.087], [-17.3, -11.596, 24.087], [-14.007, -13.178, 24.087], [-16.642, -15.708, 24.087], [-13.349, -17.29, 24.087], [-19.276, -18.239, 24.087], [-15.983, -19.82, 24.087]]}, "structure_relaxed_by_DFT": {"cell_angstrom": [[-6.586, 3.163, 0.0], [-6.586, -15.815, 0.0], [0.0, 0.0, 29.587]], "elements": ["Nb", "Nb", "Nb", "Nb", "Nb", "Nb", "Nb", "Nb", "Nb", "Nb", "Nb", "Nb", "B", "B", "B", "B", "B", "B", "B", "B", "B", "B", "B", "B", "B", "B", "B", "B", "B", "B", "B", "B", "B", "B", "B", "B", "Nb", "Nb", "Nb", "Nb", "Nb", "Nb", "Nb", "Nb", "Nb", "Nb", "Nb", "Nb", "Nb", "Nb", "Nb", "Nb", "Nb", "Nb", "Nb", "Nb", "Nb", "Nb", "Nb", "Nb", "B", "B", "B", "B", "B", "B", "B", "B", "B", "B", "B", "B", "B", "B", "B", "B", "B", "B", "B", "B", "B", "B", "B", "B", "Nb", "Nb", "Nb", "Nb", "Nb", "Nb", "Nb", "Nb", "Nb", "Nb", "Nb", "Nb", "Na", "Na", "Na", "Na", "Na", "Na", "Na", "Na", "Na", "Na", "Na", "Na", "Na", "Na", "Na", "Na", "Na", "Na", "Na", "Na", "Na", "Na", "Na", "Na", "Na", "Na", "Na", "Na", "Na", "Na", "Na", "Na", "Na", "Na", "Na", "Na", "Na", "Na", "Na", "Na"], "positions_angstrom": [[-6.586, -10.28, 5.5], [-9.879, -10.28, 5.5], [-6.586, -7.118, 5.5], [-9.879, -7.118, 5.5], [-3.293, -3.955, 5.5], [-6.586, -3.955, 5.5], [-3.293, -7.118, 5.5], [-3.293, -0.792, 5.5], [-6.586, -0.792, 5.5], [-6.586, -13.444, 5.5], [-9.879, -13.444, 5.5], [-6.586, 2.371, 5.5], [-8.233, -11.861, 6.255], [-11.526, -11.861, 6.255], [-8.233, -8.698, 6.255], [-4.94, -11.861, 6.255], [-4.94, -5.536, 6.255], [-8.233, -5.536, 6.255], [-4.94, -8.698, 6.255], [-4.94, -2.373, 6.255], [-8.233, -2.373, 6.255], [-1.647, 0.79, 6.255], [-4.94, 0.79, 6.255], [-1.647, -2.373, 6.255], [-8.232, -10.28, 7.205], [-11.526, -10.28, 7.205], [-8.232, -7.117, 7.205], [-4.939, -10.28, 7.205], [-4.939, -3.954, 7.205], [-8.232, -3.954, 7.205], [-4.939, -7.117, 7.205], [-4.939, -0.791, 7.205], [-8.232, -0.791, 7.205], [-8.232, -13.443, 7.205], [-4.939, 2.372, 7.205], [-1.646, -0.791, 7.205], [-6.586, -11.861, 7.985], [-9.879, -11.861, 7.985], [-6.586, -8.698, 7.985], [-9.879, -8.698, 7.985], [-3.293, -5.535, 7.985], [-6.586, -5.535, 7.985], [-9.879, -5.535, 7.985], [-3.293, -2.372, 7.985], [-6.586, -2.372, 7.985], [-6.586, -15.024, 7.985], [-3.293, 0.791, 7.985], [-6.586, 0.791, 7.985], [-8.233, -10.279, 9.877], [-11.526, -10.277, 9.87], [-8.231, -7.116, 9.866], [-4.941, -10.281, 9.87], [-4.941, -3.953, 9.866], [-8.229, -3.951, 9.863], [-4.941, -7.118, 9.863], [-4.939, -0.791, 9.865], [-1.648, -3.954, 9.861], [-8.234, -13.442, 9.867], [-4.94, 2.375, 9.862], [-1.652, -0.793, 9.864], [-6.59, -11.862, 10.644], [-9.88, -11.858, 10.636], [-6.586, -8.7, 10.637], [-9.876, -8.696, 10.642], [-3.295, -5.535, 10.623], [-6.586, -5.533, 10.626], [-9.875, -5.534, 10.624], [-3.298, -2.375, 10.635], [-6.583, -2.369, 10.632], [-6.592, -15.024, 10.626], [-3.296, 0.79, 10.625], [-6.586, 0.791, 10.621], [-6.591, -10.281, 11.59], [-9.876, -10.276, 11.59], [-6.583, -7.113, 11.572], [-9.874, -7.111, 11.574], [-3.299, -3.954, 11.569], [-6.585, -3.947, 11.573], [-3.292, -7.113, 11.564], [-3.297, -0.797, 11.575], [-6.582, -0.789, 11.567], [-6.594, -13.446, 11.578], [-9.883, -13.443, 11.571], [-6.59, 2.37, 11.564], [-8.244, -11.881, 12.381], [-11.53, -11.856, 12.352], [-8.222, -8.673, 12.38], [-11.525, -8.696, 12.373], [-4.946, -5.535, 12.354], [-8.22, -5.526, 12.356], [-4.934, -8.701, 12.354], [-4.942, -2.371, 12.384], [-8.233, -2.354, 12.35], [-1.662, 0.783, 12.353], [-4.935, 0.794, 12.352], [-1.645, -2.389, 12.352], [-13.165, -7.394, 15.043], [-16.474, -6.815, 15.04], [-13.27, -10.886, 15.108], [-10.142, -13.33, 15.089], [-16.368, -13.627, 15.082], [-13.17, -15.864, 15.164], [-16.458, -17.248, 15.152], [-19.885, -16.368, 15.093], [-19.535, -19.838, 15.097], [-16.394, -22.276, 15.149], [-11.894, -6.587, 18.245], [-8.56, -8.198, 18.106], [-14.684, -9.047, 18.091], [-11.35, -10.599, 18.222], [-17.268, -11.675, 18.232], [-13.903, -13.203, 17.966], [-16.656, -15.614, 18.23], [-13.405, -17.351, 18.251], [-19.234, -18.196, 18.244], [-15.977, -19.839, 17.938], [-11.701, -8.593, 21.126], [-14.994, -7.012, 21.126], [-14.336, -11.123, 21.126], [-11.042, -12.705, 21.126], [-16.97, -13.654, 21.126], [-13.677, -15.235, 21.126], [-16.311, -17.766, 21.126], [-19.604, -16.184, 21.126], [-18.946, -20.296, 21.126], [-15.653, -21.877, 21.126], [-12.03, -6.537, 24.102], [-8.737, -8.118, 24.102], [-14.665, -9.067, 24.102], [-11.372, -10.649, 24.102], [-17.299, -11.598, 24.102], [-14.006, -13.179, 24.102], [-16.641, -15.71, 24.102], [-13.348, -17.291, 24.102], [-19.275, -18.24, 24.102], [-15.982, -19.822, 24.102]]}, "work_of_adhesion_is_capped": "The calculated work to part is larger than the metal's own work of cohesion, so the work of adhesion is the latter. The work to part is the interface's, and a margin of under about 0.1 J/m² doesn't settle which would break first.", "notes_on_the_results": {"warnings": ["The first layer's atoms have moved sideways against one another by 1.0 Å in rms, so that layer has turned or rearranged under the rest of the film, and the results are for that structure. In PET-MAD this placing takes 0.99 J/m² to part, against a median of 0.98 for all 16."]}, "run_times": ["search of a film's placings with PET-MAD (136 atoms): 91 s on 16 vCPUs (AMD EPYC).", "r²SCAN+rVV10 relaxation of a slab, 5 runs (40 to 136 atoms): 18 to 373 s each on 16 vCPUs (AMD EPYC)."]}